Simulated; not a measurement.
{"property": "capture of carriers at a defect's level", "host": "monoclinic HfO₂", "formula": "HfO2", "space_group": "P2_1/c", "defect": "C on a site of O next to Mg on a site of Hf", "symbol": "C_O–Mg_Hf", "level": "(-1/-2)", "lies_on": "site 2 of O's 2 kinds (3 Hf at a mean 2.08 Å in the crystal)", "method": "Every value is calculated by DFT, and not measured, in our plane-wave PAW DFT code. Each is under its method's name: the screened hybrid HSE06; DD-r²SCAN, which is r²SCAN with a share of 1/ε∞ = 0.22 of unscreened exact exchange; the middle-range hybrid HISS; or plain r²SCAN, whose gap is too narrow. The cell has 144 sites, on r²SCAN's lattice, with one mean-value k-point and smooth cutoffs centred on 510 eV (HSE06 and HISS) and 540 eV (DD-r²SCAN and r²SCAN). Each charge's start came from a search of many sites, shapes and spins in r²SCAN and HSE06, on an earlier build. HSE06 relaxed those starts. To find two states that a downhill path joins, one charge's structure is then given the other charge and relaxed. Each method relaxed both states at those spins, and followed each along the line through the minima, with closed shells kept unpolarised. Lower electronic states were searched for at both minima's structures, and not at the other points. The points take a looser SCF tolerance than the default, which moved a test's energy by under 0.2 meV. Where the carrier leaves its orbital on the defect, the difference of the two curves is extended as a straight line. Levels have Kumagai and Oba's correction (Phys. Rev. B 89, 195205), and count from that method's own band edges. The ions beyond the cell are added, as a second vibration that a point charge displaces, to the relaxation energies, Huang–Rhys factors, light, barriers and cross-sections. Cross-sections follow Alkauskas, Yan and Van de Walle (Phys. Rev. B 90, 075202), on each method's anharmonic curves. All take HSE06's electron–phonon coupling with the bands within 26 meV of the edge, uncorrected for the cell's charge, and a point charge's Sommerfeld factor at HSE06's harmonic mean mass. That analysis is by our own code. There is no spin–orbit coupling, dispersion term, vibrational entropy or narrowing of the gap by vibrations.", "lab_check": {"result": "This kind missed most of the marks that were set before it was compared with measurements. Only its levels passed. The figures are HSE06's, mostly for Si, Ge and GaN, and no gate oxide or silicon nitride was checked.", "levels": "Passed in HSE06 and DD-r²SCAN, and missed in the other two. 55 of 57 were found, and missed by 0.13 eV on average (10% of the gap), and by up to 0.67. DD-r²SCAN's missed by 0.13, HISS's by 0.18 and r²SCAN's by 0.28. Differences within a host missed by 0.14 eV, which is 90% of their mean size, though those over 0.2 eV had the right sign in 93% of pairs. The only three in oxides (Ga₂O₃ and ZnO) were all about 0.4 eV too shallow (34 to 71% of their depth). HSE06's gaps of GaN and AlN are 8% too narrow, and the other hybrids' 5 to 16% too wide. Oxides' gaps may be further off.", "relaxation_energies": "Missed. 20 were too large by 0.17 eV on average (53% of the measured mean), as an offset and not a factor, and the other hybrids' were larger still. In GaN about 0.07 eV of that comes from how the measured ones are defined. Changes within a host were good to 28%, and those over 0.1 eV had the right sign in 96% of pairs. Ten phonon energies were 37% too low, largely as they leave out the ions beyond the cell.", "light": "Missed. All 16 energies were too low, by 0.45 eV on average (17%; DD-r²SCAN's missed by 12% and HISS's by 11%) and by up to 1.3 in ZnO, though changes over 0.2 eV within a host all had the right sign. Ten widths in GaN were within 11% on average, but their order was unreliable.", "cross_sections": "Missed badly. 30 of 44 got a value. The 16 that release under three times their relaxation energy were off by a median factor of 10, and by up to 10⁵. The other 14 were off by a median factor of about 6,000, and by up to 10¹⁰ or more, nearly all too low, as were all 7 at attractive centres.", "barriers": "Missed. The cross-sections' own had a value for only 11, which missed by 0.02 eV on average, or as much as their size. Of the 16 classical barriers on the curves, 8 were under 0.1 eV, and the rest were 0.12 to 2.3 eV. So a high barrier or a small cross-section here doesn't show that the real capture is slow."}, "known_error": "A random sample, of 69 levels of 25 defects, was repeated in HSE06 in a cell about twice as large, at one k-point. In gaps over 2 eV the levels moved by 0.3% of the gap on average, the relaxation energies by 1.5% of their mean and the barriers by 5% of theirs. In narrower gaps those were 1.3%, 7% and 27%, the last mostly in a few cases. Cross-sections typically moved under twofold, but at worst by over 10⁵ (in Ge). By the later, fuller set of those repeats, about one in nine distances between the minima, and one in seven Huang–Rhys factors, moved by 10% or more. Searching 26 crossings in all coordinates changed their barriers by about 20% of their mean, and lowered 5 by over 0.1 eV. In a small cell, VASP's HSE06 repeated 172 sums of the two relaxation energies to 0.3% of their mean in the wider gaps, and to 0.5% in the narrower. In one more it ended in another electronic state, and was 55% higher. A barrier that rests on an extended curve is rough. Searching 61 defects again, with three times the random moves, found a lower state at 7 of their 183 stable charges (4%).", "definitions": "Q is the mass-weighted distance along the straight line from the higher charge's minimum (x = 0) to the lower's (x = 1). A charge's relaxation energy is its energy at the other's structure above its own minimum. Its phonon energy is from the cell's curvature along Q about that minimum, and its Huang–Rhys factor counts the phonons in its relaxation. A barrier on the curves is the least classical energy at which the two states meet, with the carrier at its band's edge. Tunnelling or a crossing off the line can make a real activation energy far lower, and a repulsive centre's field adds to it. Marcus's is (released − λ)²/4λ, for the mean relaxation energy λ, where the two are within twofold. A capture is inverted if it releases more than the final charge's relaxation energy. Light's energies are vertical ones, between the level and that band's edge. They're given where they lie in the gap and both charges keep the carrier on the defect, and don't show that it glows. A width is at half height, for a Gaussian. It takes one vibration along the line for all those in the cell, and so is narrower than they would give wherever soft and stiff ones both take part. A cross-section is for direct capture by many phonons alone, into one final structure, and is the coefficient over √(3kT/m), with the density-of-states mass. It leaves out capture through excited or hydrogen-like states, other vibrations, Auger capture and light, so a real one can be far larger. The carrier is taken to be in its band, though many oxides trap holes by themselves. A host's atom between the sites, with an empty site beside it, has sometimes just swung aside by about 1 Å, with its bonds whole. A small v is a vacancy.", "notes_with_values_in_HSE06_unless_they_name_another_method": ["In this host HSE06 traps a hole with no defect, about 0.11 eV from its band's edge. So a defect binds one only by as much as its level is deeper than that.", "Some of these results are doubtful; see the notes after them."], "band_gap_eV": {"HSE06": 5.72, "DD-r²SCAN": 6.58, "HISS": 6.58, "r²SCAN": 4.59}, "level_above_valence_band_eV": {"HSE06": 4.17, "DD-r²SCAN": 4.73, "HISS": 4.9, "r²SCAN": 3.42}, "distance_between_the_minima_u½Å": {"HSE06": 2.84, "DD-r²SCAN": 2.77, "HISS": 2.82, "r²SCAN": 2.62}, "longest_move_of_an_atom_Å": {"HSE06": 0.16, "DD-r²SCAN": 0.15, "HISS": 0.16, "r²SCAN": 0.14}, "part_of_each_relaxation_energy_from_ions_beyond_the_cell_eV": 0.28, "states": [{"charge": -1, "net_spin_μB": 1, "structure_in_HSE06": "One C lies 0.98 Å from a 3-fold site of O, with 1 O at 1.38 Å, 2 Hf at 2.21 to 2.48 Å and 1 Mg at 2.33 Å. One Mg lies on a 7-fold site of Hf, with 6 O at 2.09 to 2.29 Å and 1 C at 2.33 Å. Those two atoms are 2.33 Å apart.", "relaxation_energy_eV": {"HSE06": 1.13, "DD-r²SCAN": 1.16, "HISS": 1.2, "r²SCAN": 1.06}, "phonon_energy_meV": {"HSE06": 29, "DD-r²SCAN": 31, "HISS": 31, "r²SCAN": 31}, "Huang_Rhys_factor": {"HSE06": 32.0, "DD-r²SCAN": 32.0, "HISS": 33.0, "r²SCAN": 29.0}}, {"charge": -2, "net_spin_μB": 0, "structure_in_HSE06": "One C lies 0.97 Å from a 3-fold site of O, with 1 O at 1.47 Å, 2 Hf at 2.06 to 2.41 Å and 1 Mg at 2.26 Å. One Mg lies on a 7-fold site of Hf, with 6 O at 2.12 to 2.29 Å and 1 C at 2.26 Å. Those two atoms are 2.26 Å apart.", "relaxation_energy_eV": {"HSE06": 1.06, "DD-r²SCAN": 1.1, "HISS": 1.13, "r²SCAN": 1.0}, "phonon_energy_meV": {"HSE06": 29, "DD-r²SCAN": 31, "HISS": 31, "r²SCAN": 31}, "Huang_Rhys_factor": {"HSE06": 30.0, "DD-r²SCAN": 30.0, "HISS": 31.0, "r²SCAN": 27.0}}], "electron_capture": {"reaction": "C_O–Mg_Hf(-1) + e⁻ → C_O–Mg_Hf(-2)", "centre": "repulsive", "energy_released_eV": {"HSE06": 1.55, "DD-r²SCAN": 1.85, "HISS": 1.67, "r²SCAN": 1.17}, "barrier_on_the_curves_eV": {"HSE06": 0.06, "HISS": 0.07, "r²SCAN": 0.01}, "Marcus's_barrier_eV": {"HSE06": 0.05, "DD-r²SCAN": 0.11, "HISS": 0.06, "r²SCAN": 0.0}, "emitted_light_eV": {"HSE06": 0.49, "DD-r²SCAN": 0.75, "HISS": 0.54, "r²SCAN": 0.17}, "its_width_at_0_K_eV": {"DD-r²SCAN": 0.5}, "absorbed_light_that_frees_the_carrier_eV": {"HSE06": 2.68, "DD-r²SCAN": 3.01, "HISS": 2.88, "r²SCAN": 2.23}, "direct_multiphonon_cross_section_at_300_K_cm²": {"HSE06": 6.6e-20, "DD-r²SCAN": 8.3e-21, "HISS": 4.8e-20, "r²SCAN": 2.3e-19}, "its_range_among_the_hybrids_in_decades": 0.9, "in_HSE06": {"coupling_eV_per_u½Å": 0.0012, "coupling_taken_at": "C_O–Mg_Hf(-2)", "Sommerfeld_factor_at_300_K": 0.009, "coefficient_at_300_K_cm³_per_s": 6.2e-13, "cross_section_cm²": {"150 K": 1.1e-20, "450 K": 1.6e-19}, "its_activation_energy_near_300_K_eV": 0.06}}, "hole_capture": {"reaction": "C_O–Mg_Hf(-2) + h⁺ → C_O–Mg_Hf(-1)", "centre": "attractive", "energy_released_eV": {"HSE06": 4.17, "DD-r²SCAN": 4.73, "HISS": 4.9, "r²SCAN": 3.42}, "barrier_on_the_curves_eV": {"DD-r²SCAN": "over 2.5", "HISS": "over 2.5"}, "Marcus's_barrier_eV": {"HSE06": 2.16, "DD-r²SCAN": "over 2.5", "HISS": "over 2.5", "r²SCAN": 1.38}, "emitted_light_eV": {"HSE06": 3.04, "DD-r²SCAN": 3.57, "HISS": 3.7, "r²SCAN": 2.35}, "its_width_at_0_K_eV": {"HSE06": 0.52, "DD-r²SCAN": 0.53, "HISS": 0.54, "r²SCAN": 0.52}, "absorbed_light_that_frees_the_carrier_eV": {"HSE06": 5.23, "DD-r²SCAN": 5.83, "HISS": 6.03, "r²SCAN": 4.41}, "doubts_on_the_cross_section": "In HSE06 the capture releases over three times its relaxation energy, where one vibration gives far too little, and other routes usually take over. An attractive centre often captures much faster through its hydrogen-like states.", "direct_multiphonon_cross_section_at_300_K_cm²": {"HSE06": "under 1e-24", "DD-r²SCAN": "under 1e-24", "HISS": "under 1e-24", "r²SCAN": "under 1e-24"}, "in_HSE06": {"coupling_eV_per_u½Å": 0.0085, "coupling_taken_at": "C_O–Mg_Hf(-1)", "Sommerfeld_factor_at_300_K": 30.0}}, "agreement_between_methods": {"the_level_lies": {"in the gap's upper half": "HSE06, DD-r²SCAN, HISS and r²SCAN"}, "the_lower_barrier_on_the_curves_is": {"the electron's": "HSE06, DD-r²SCAN, HISS and r²SCAN"}, "the_electron's_capture_is": {"inverted": "HSE06, DD-r²SCAN, HISS and r²SCAN"}, "the_hole's_capture_is": {"inverted": "HSE06, DD-r²SCAN, HISS and r²SCAN"}, "range_of_λ_among_the_hybrids_as_percent_of_its_mean": 6}, "atoms_in_HSE06": {"orbital_that_takes_the_carrier": "By Löwdin's projections at x = 0.5 and one k-point, which can make like atoms differ, it has 49% on C1 (mostly p), 12% on Hf1 (mostly d), 9% on Hf2 (mostly d) and 8% on O1 (mostly p), and 1% on the half of the atoms that is furthest from the defect.", "bonds_and_near_distances_that_change_most_Å_from_-1_to_-2": ["O12–Hf1 2.309 → 2.500", "O11–Hf1 2.281 → 2.436", "Hf1–C1 2.209 → 2.060", "O1–Hf3 2.222 → 2.131", "O1–C1 1.381 → 1.468", "Hf4–O1 2.725 → 2.645"], "columns": "atom | place at x = 0, in Å from the defect's middle | move to x = 1, in Å | moments at x = 0 and 1, in μB | Bader charges likewise", "nearest_atoms": ["C1 | -1.14 -0.14 0.20 | 0.02 0.00 0.00 | 0.51 0.00 | -0.53 -0.99", "Mg1 | 1.14 0.14 -0.20 | -0.05 -0.03 0.04 | 0.02 0.00 | 1.76 1.76", "O1 | -0.61 1.09 0.52 | 0.00 0.10 -0.02 | 0.13 0.00 | -1.34 -1.31", "O2 | 2.10 -1.36 -1.30 | -0.01 -0.01 0.01 | 0.00 0.00 | -1.44 -1.44", "O3 | 2.61 1.36 -1.10 | -0.01 -0.01 0.00 | 0.00 0.00 | -1.45 -1.44", "O4 | 0.25 0.86 -2.02 | 0.00 -0.01 0.00 | 0.00 0.00 | -1.39 -1.38", "Hf1 | -1.91 -2.20 0.41 | 0.08 0.13 -0.01 | 0.06 0.00 | 2.61 2.48", "O6 | 2.03 1.32 1.56 | 0.02 -0.02 0.00 | 0.00 0.00 | -1.43 -1.43", "Hf2 | -1.45 -0.14 -2.26 | -0.02 0.01 0.07 | 0.08 0.00 | 2.66 2.63", "O7 | -2.65 1.42 -1.12 | -0.04 0.04 -0.02 | 0.03 0.00 | -1.40 -1.40", "O8 | -3.01 -1.30 -1.29 | -0.08 -0.02 -0.04 | 0.03 0.00 | -1.42 -1.42", "O10 | -3.08 1.30 1.57 | 0.00 0.00 0.00 | 0.00 0.00 | -1.40 -1.40", "Hf3 | -2.00 2.81 0.33 | 0.01 0.00 -0.01 | 0.02 0.00 | 2.75 2.75", "Hf4 | 0.59 2.38 2.60 | -0.02 -0.02 -0.04 | 0.01 0.00 | 2.75 2.75", "O11 | -2.58 -3.81 -1.06 | 0.00 -0.03 -0.04 | 0.00 0.00 | -1.41 -1.41", "O12 | -3.00 -3.89 1.54 | -0.03 -0.04 0.01 | 0.00 0.00 | -1.40 -1.40"]}, "curves_in_HSE06": {"columns": "x | Q in u½Å | the cell's energy in eV above its own minimum, of C_O–Mg_Hf(-1) | of C_O–Mg_Hf(-2). Brackets mark a point that the curve leaves out, as one charge's electrons are changing their state there or before it, and a dash one that wasn't obtained.", "points": ["-1.75 | -4.95 | 2.605 | (4.774)", "-1.29 | -3.65 | 1.404 | (3.606)", "-0.85 | -2.40 | 0.602 | 2.488", "-0.41 | -1.16 | 0.140 | 1.499", "0.00 | 0.00 | 0.000 | 0.777", "0.25 | 0.71 | 0.052 | 0.445", "0.50 | 1.42 | 0.210 | 0.201", "0.75 | 2.13 | 0.474 | 0.051", "1.00 | 2.84 | 0.846 | 0.000", "1.42 | 4.01 | 1.709 | 0.148", "1.83 | 5.19 | 2.891 | 0.612", "2.24 | 6.35 | 4.387 | 1.413", "2.66 | 7.54 | 6.248 | 2.615"]}, "host_crystal": {"primitive_cell_Å": ["5.1136 0.0000 -0.0068", "0.0000 5.1816 0.0000", "-0.8647 0.0000 5.2237"], "supercell_matrix": [[-1, 2, -1], [1, 2, 1], [2, -1, -1]], "nearest_image_Å": 12.4, "means_over_directions_in_r²SCAN": {"optical_permittivity": 4.55, "static_permittivity": 17.6, "mean_longitudinal_optical_phonon_meV": 83}, "masses_of_one_band_and_valley_in_HSE06": {"electron": {"density_of_states": 1.6, "harmonic_mean": 1.3}, "hole": {"density_of_states": 3.1, "harmonic_mean": 2.7}}}, "notes_on_the_results": {"notes_with_values_in_HSE06_unless_they_name_another_method": ["C_O–Mg_Hf(-1) is never the lowest charge (a negative U), by at least 0.02 eV: 0 and -2 are equal at 3.73 eV from the valence band's edge.", "This C_O–Mg_Hf(-2) lies 0.46 eV above the lowest that was found at that charge, and so is metastable. The level between the two charges' lowest states is at 3.72 eV from the valence band's edge."]}, "run_times": ["HSE06 relaxation and search for lower electronic states in our DFT code, 4 runs (144 atoms): 30 to 44 s each on one H100.", "HSE06 in our DFT code: both charges' relaxations, the points of both curves, and the searches for lower electronic states (144 atoms): 272 s on one H100.", "HSE06 relaxation of the perfect supercell, and band edges in the primitive cell, in our DFT code (144 atoms): 19 s on one H200.", "HSE06 electron–phonon couplings with the band edges in our DFT code (144 atoms): 173 s on one H100.", "DD-r²SCAN in our DFT code: both charges' relaxations, the points of both curves, and the searches for lower electronic states (144 atoms): 332 s on one H100.", "DD-r²SCAN relaxation of the perfect supercell, and band edges in the primitive cell, in our DFT code (144 atoms): 17 s on one H200.", "HISS in our DFT code: both charges' relaxations, the points of both curves, and the searches for lower electronic states (144 atoms): 351 s on one H100.", "HISS relaxation of the perfect supercell, and band edges in the primitive cell, in our DFT code (144 atoms): 49 s on one H200.", "r²SCAN in our DFT code: both charges' relaxations, the points of both curves, and the searches for lower electronic states (144 atoms): 1,582 s on 32 vCPUs (AMD EPYC 9755).", "r²SCAN relaxation of the perfect supercell, and band edges in the primitive cell, in our DFT code (144 atoms): 20 s on 32 vCPUs (AMD EPYC)."]}